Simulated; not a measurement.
{"formula": "Y2Pd2In", "space_group": "P4/mbm", "property": "electric field gradients and quadrupole couplings", "method": {"name": "r²SCAN", "program": "our DFT code", "known_error": "In our tests on 74 crystals, 83 quadrupole couplings of various elements lay typically 10% from the measured ones, and within 25% four times in five, though small ones can be far off."}, "notes": ["The gradients are for atoms at rest. Vzz is the tensor's principal value of largest size. A coupling is the size of eQVzz/h, for the isotope's tabulated quadrupole moment Q (Stone, IAEA, INDC(NDS)-0833, 2021).", "Spin–orbit coupling is left out, which can move the gradients at and beside In. In our tests it moved some heavy elements' by next to nothing, and Bi's in Bi₂Se₃ by over half.", "The gradient at Pd is what is left of large parts that cancel. In our repeats of gradients over 0.3 × 10²¹ V/m² that passed our other checks, our DFT code's and VASP's sizes differed by over a quarter at 3 of 36 sites of Pd and 12 of 55 of Pt."], "caution": "Some of these results are doubtful; see the notes after them.", "structure": {"cell": {"a": 7.709, "c": 3.701}, "sites": [["Y", "4g", 0.1746, 0.6746, 0], ["Pd", "4h", 0.3726, 0.8726, 0.5], ["In", "2b", 0, 0, 0.5]], "relaxed_in": "r²SCAN", "starting_structure": "a calculated one from the Materials Project"}, "values": {"sites": {"Y": {"Vzz_1e21_V_per_m2": 3.98, "asymmetry": 0.15}, "Pd": {"Vzz_1e21_V_per_m2": 12.4, "asymmetry": 0.3, "isotope": "105Pd", "quadrupole_coupling_size_MHz": 198, "highest_NQR_line_MHz": 58.2}, "In": {"Vzz_1e21_V_per_m2": 9.23, "asymmetry": 0.0, "Vzz_axis": "along c", "isotope": "115In", "quadrupole_coupling_size_MHz": 172, "highest_NQR_line_MHz": 28.7}}}, "ground_state": {"method": "r²SCAN", "program": "our DFT code", "energy_above_hull_meV_per_atom": 0, "magnetic_order": "none"}, "notes_on_the_results": {"notes": ["By Löwdin's projections, In's p orbital along the axis of Vzz holds 0.72 electrons, and the two across it 0.88 each on average. These counts move charge from anions to cations, so they compare only between sites with like neighbours, and to about 0.03 electron. In our tests an imbalance of under 0.2 electron followed the gradient poorly.", "At Y and Pd, a coarser mesh of k-points may change the gradient by up to a quarter, or by 0.04 × 10²¹ V/m² where it is small.", "The remaining notes are on the crystal's structure and ground state.", "Learned potentials relaxed some other structures of this formula and put them higher, and DFT didn't calculate them, so one may still be lower."]}, "run_times": {"this_property": ["Our DFT code, r²SCAN single point with electric field gradients, 2 runs (10 atoms): 11 s (882 k-points) and 13 s (1,782 k-points) on 16 vCPUs (AMD EPYC).", "Our DFT code, r²SCAN single point (10 atoms, 400 k-points): 23 s on 4 vCPUs (AMD EPYC).", "Together these used 7.9 vCPU-minutes."]}}